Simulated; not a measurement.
{"material": "amorphous Ge₀.₉Mg₀.₁O₁.₉ on Ga₂AsP", "family": "amorphous insulators on silicon, germanium and other cubic channels", "design": {"channel": "Ga2AsP", "host": "Ge", "guest": "Mg", "share": 0.1, "nitrogen": 0}, "what": "one periodic stack of amorphous Ge₀.₉Mg₀.₁O₁.₉ and Ga₂AsP(001), with two interfaces", "formula": "Ga48Mg5As20Ge43O103P20", "method": "A stack is periodic, with two abrupt interfaces on Ga₂AsP(001), and has no native oxide, interlayer, hydrogen or fixed charge. Both of the channel's faces end in Ga. The insulator has just enough extra anions to take the electrons of the faces' cut bonds. The channel is an unstrained, ordered cell of eight atoms, and not a random alloy. The insulator was melted and quenched between the faces by the learned potential PET-MAD, with every mass set to 25 u, under restraints that keep the channel whole, its back bonds free of anions, the anions apart and the film unpolarised. Then r²SCAN relaxed it for up to about eight steps at one k-point, with the channel's inner planes held, and lined up the two sides by the potentials at their atoms. The insulator's edges are medians over 6 cells of the glass alone, which PET-MAD quenched and r²SCAN relaxed. They are from PBE0 with 1/ε∞ of exact exchange, in one snapshot of PET-MAD's zero-point and 300 K vibrations. The channel's edges are HSE06's at r²SCAN's lattice, with the valence edge raised as spin–orbit coupling raises r²SCAN's. The code is our DFT code, but for the channel's lattice and spin–orbit shift and the glass's ε∞, which are VASP's.", "check_against_measurements": {"summary": "This method failed its check, against internal photoemission from one group on 12 channels and photoemission from seven groups on silicon. Between channels, a change in the insulator's conduction edge over the channel's valence edge was 0.68 eV off (root mean square), where 0.5 was allowed and predicting no change gives 0.70. A change of insulator was 0.69 eV off for electrons, against 0.64, and 0.87 for holes, against 0.92. Without silica, both were about twice as far off as predicting no change. Against internal photoemission, the conduction edges of insulators other than silica lay 0.5 eV too low on silicon, on average, and 0.5 eV too high on germanium. Barriers for holes were 0.7 eV too high on average, and Al₂O₃'s and HfO₂'s on silicon 0.9 to 2.3 eV too high. Nine of the alloy channels weren't compared, SiGe among them. The channel's gap, which the barrier for electrons subtracts, is unchecked, as are the density, the permittivity and the bonds.", "properties": {}}, "caveats": ["The potential feels no long-range field, and it sets where the ions near the interface end up, and so the interface's dipole. Melting eight pairs again in r²SCAN moved their mean barriers by up to 0.7 eV, and the standard errors leave that out.", "A stack has a gap if r²SCAN gives it over 0.3 eV at its one k-point. The others are averaged in, and the mean is unsound if they are the majority.", "By our own rule, a cell is partly crystallised if its cations' strongest Bragg peak is over half a perfect crystal's. Glassy ones have 0.15 to 0.4 of it, and some lie between.", "The hybrid's gaps of these glasses can miss those of real films by about 2 eV either way. Silica's is 9.9 eV against a measured 8.9 (Afanas'ev and Stesmans, 2000)."], "this_stack": {"electron_barrier_ev": 0.197, "hole_barrier_ev": 4.268, "r2scan_gap_at_one_k_point_ev": 1.251}, "mean_of_all_stacks": {"electron_barrier_ev": -0.108, "hole_barrier_ev": 4.573, "percent_with_a_gap": 100.0}, "partly_crystallised": false, "strongest_bragg_peak_of_the_cations": 0.28, "mean_atom_of_the_channel_faces": {"bonds_to_insulator_anions": 2.062, "bonds_to_insulator_cations": 0.25, "bonds_along_the_face": 0.0, "share_with_under_four_bonds": 0.062}, "largest_force_left_ev_angstrom": 0.111, "quench_ps": 13.8, "structure_from_learned_potential": {"lattice_angstrom": [[11.115, 0.0, 0.0], [0.0, 11.115, 0.0], [0.0, 0.0, 34.475]], "sites_fractional": [["Ga", 0.9946, 0.9575, 0.4201], ["Ga", 0.2677, 0.2756, 0.4032], ["Ga", 0.9957, 0.4914, 0.3942], ["Ga", 0.2814, 0.778, 0.4045], ["Ga", 0.496, 0.975, 0.4064], ["Ga", 0.778, 0.2652, 0.4015], ["Ga", 0.4805, 0.4684, 0.4], ["Ga", 0.7423, 0.7804, 0.4049], ["P", 0.1281, 0.3725, 0.3596], ["As", 0.3811, 0.1256, 0.3664], ["P", 0.1227, 0.8737, 0.3675], ["As", 0.3864, 0.6319, 0.362], ["P", 0.6301, 0.3695, 0.3632], ["As", 0.8891, 0.1148, 0.3656], ["P", 0.6235, 0.8809, 0.3599], ["As", 0.8704, 0.6401, 0.3642], ["Ga", 0.0026, 0.2459, 0.3223], ["Ga", 0.245, 0.0035, 0.3259], ["Ga", 0.0081, 0.7543, 0.3234], ["Ga", 0.2514, 0.5066, 0.323], ["Ga", 0.5046, 0.2464, 0.3231], ["Ga", 0.7508, 0.0088, 0.3231], ["Ga", 0.5086, 0.7507, 0.3209], ["Ga", 0.7453, 0.5047, 0.3236], ["P", 0.125, 0.125, 0.2821], ["As", 0.375, 0.375, 0.2821], ["P", 0.125, 0.625, 0.2821], ["As", 0.375, 0.875, 0.2821], ["P", 0.625, 0.125, 0.2821], ["As", 0.875, 0.375, 0.2821], ["P", 0.625, 0.625, 0.2821], ["As", 0.875, 0.875, 0.2821], ["Ga", 0.0044, 0.0, 0.2418], ["Ga", 0.2456, 0.25, 0.2418], ["Ga", 0.0044, 0.5, 0.2418], ["Ga", 0.2456, 0.75, 0.2418], ["Ga", 0.5044, 0.0, 0.2418], ["Ga", 0.7456, 0.25, 0.2418], ["Ga", 0.5044, 0.5, 0.2418], ["Ga", 0.7456, 0.75, 0.2418], ["P", 0.125, 0.375, 0.2015], ["As", 0.375, 0.125, 0.2015], ["P", 0.125, 0.875, 0.2015], ["As", 0.375, 0.625, 0.2015], ["P", 0.625, 0.375, 0.2015], ["As", 0.875, 0.125, 0.2015], ["P", 0.625, 0.875, 0.2015], ["As", 0.875, 0.625, 0.2015], ["Ga", 0.0044, 0.25, 0.1612], ["Ga", 0.2456, 0.0, 0.1612], ["Ga", 0.0044, 0.75, 0.1612], ["Ga", 0.2456, 0.5, 0.1612], ["Ga", 0.5044, 0.25, 0.1612], ["Ga", 0.7456, 0.0, 0.1612], ["Ga", 0.5044, 0.75, 0.1612], ["Ga", 0.7456, 0.5, 0.1612], ["P", 0.125, 0.125, 0.1209], ["As", 0.375, 0.375, 0.1209], ["P", 0.125, 0.625, 0.1209], ["As", 0.375, 0.875, 0.1209], ["P", 0.625, 0.125, 0.1209], ["As", 0.875, 0.375, 0.1209], ["P", 0.625, 0.625, 0.1209], ["As", 0.875, 0.875, 0.1209], ["Ga", 0.0054, 0.0005, 0.0802], ["Ga", 0.2579, 0.2415, 0.0807], ["Ga", 0.001, 0.505, 0.0791], ["Ga", 0.2482, 0.749, 0.0813], ["Ga", 0.4952, 0.01, 0.0805], ["Ga", 0.7457, 0.2546, 0.0804], ["Ga", 0.5078, 0.4939, 0.0795], ["Ga", 0.7545, 0.7454, 0.0812], ["P", 0.1384, 0.3762, 0.0442], ["As", 0.3689, 0.1183, 0.0358], ["P", 0.1319, 0.875, 0.0411], ["As", 0.3774, 0.6264, 0.0394], ["P", 0.6284, 0.3727, 0.0374], ["As", 0.8867, 0.139, 0.0399], ["P", 0.6299, 0.8829, 0.0462], ["As", 0.8855, 0.6388, 0.0368], ["Ga", 0.0413, 0.249, 0.0016], ["Ga", 0.2215, 0.9742, 0.9878], ["Ga", 0.0609, 0.7377, 0.994], ["Ga", 0.2444, 0.5021, 0.0011], ["Ga", 0.519, 0.2265, 0.9968], ["Ga", 0.7461, 0.0115, 0.0083], ["Ga", 0.5387, 0.7361, 0.0097], ["Ga", 0.7323, 0.527, 0.002], ["Ge", 0.8345, 0.5849, 0.5326], ["Ge", 0.2792, 0.6465, 0.5953], ["O", 0.9139, 0.1002, 0.5675], ["Ge", 0.5912, 0.537, 0.8744], ["O", 0.355, 0.2391, 0.6033], ["O", 0.3102, 0.2618, 0.7513], ["O", 0.2446, 0.0861, 0.6638], ["O", 0.1851, 0.714, 0.5098], ["Ge", 0.9404, 0.4452, 0.4684], ["Ge", 0.5788, 0.282, 0.4731], ["Ge", 0.8239, 0.1049, 0.7911], ["O", 0.7119, 0.5121, 0.7854], ["O", 0.1277, 0.103, 0.733], ["O", 0.4953, 0.2933, 0.9496], ["O", 0.5626, 0.9102, 0.9228], ["O", 0.5986, 0.9815, 0.4488], ["O", 0.8781, 0.3868, 0.4219], ["O", 0.4541, 0.6367, 0.4982], ["Ge", 0.7333, 0.3874, 0.8157], ["Ge", 0.1278, 0.495, 0.5424], ["Mg", 0.1282, 0.5054, 0.9291], ["O", 0.5509, 0.2505, 0.6781], ["Mg", 0.5783, 0.9623, 0.6148], ["Ge", 0.4128, 0.9613, 0.9157], ["O", 0.6793, 0.7737, 0.7819], ["O", 0.35, 0.4025, 0.4206], ["O", 0.9837, 0.5155, 0.5209], ["Ge", 0.9426, 0.3772, 0.873], ["O", 0.7271, 0.0659, 0.6972], ["Ge", 0.8421, 0.5867, 0.9206], ["Ge", 0.2627, 0.3729, 0.6059], ["Ge", 0.8488, 0.164, 0.7006], ["O", 0.8049, 0.3058, 0.6811], ["Ge", 0.1141, 0.7516, 0.6596], ["Ge", 0.4097, 0.9598, 0.5442], ["O", 0.496, 0.6201, 0.7573], ["O", 0.1449, 0.8391, 0.9562], ["O", 0.5645, 0.6364, 0.5877], ["Ge", 0.7819, 0.8674, 0.8052], ["O", 0.8576, 0.7723, 0.8381], ["O", 0.6317, 0.3951, 0.8551], ["Ge", 0.4836, 0.4866, 0.7308], ["Ge", 0.5719, 0.1019, 0.6961], ["O", 0.8429, 0.9558, 0.8853], ["O", 0.7032, 0.1174, 0.8968], ["Ge", 0.0868, 0.2, 0.8314], ["Ge", 0.9263, 0.8247, 0.8813], ["O", 0.7719, 0.8961, 0.594], ["O", 0.2228, 0.1263, 0.8363], ["O", 0.9872, 0.3111, 0.4903], ["O", 0.1899, 0.3832, 0.6499], ["O", 0.1487, 0.0826, 0.594], ["O", 0.2455, 0.4885, 0.5082], ["O", 0.8175, 0.4896, 0.9583], ["Ge", 0.7419, 0.0284, 0.4603], ["O", 0.6512, 0.0904, 0.5811], ["O", 0.3193, 0.8628, 0.8916], ["O", 0.9685, 0.1009, 0.6733], ["Ge", 0.6112, 0.6344, 0.7914], ["O", 0.1549, 0.3601, 0.5684], ["O", 0.3709, 0.8947, 0.4268], ["O", 0.9074, 0.731, 0.9234], ["O", 0.9524, 0.0926, 0.4514], ["O", 0.7096, 0.0097, 0.8184], ["O", 0.8861, 0.7196, 0.5526], ["Mg", 0.3298, 0.1227, 0.4831], ["Ge", 0.8718, 0.1135, 0.8864], ["O", 0.7906, 0.9543, 0.9607], ["Mg", 0.5401, 0.2114, 0.5602], ["O", 0.581, 0.4441, 0.4528], ["O", 0.2832, 0.4355, 0.9525], ["O", 0.2955, 0.9412, 0.5088], ["O", 0.8283, 0.9091, 0.433], ["O", 0.6464, 0.6793, 0.4343], ["Ge", 0.189, 0.7859, 0.9072], ["O", 0.1301, 0.1307, 0.5147], ["O", 0.9354, 0.1309, 0.8335], ["O", 0.0588, 0.3151, 0.951], ["O", 0.0419, 0.534, 0.4438], ["O", 0.3709, 0.3395, 0.8769], ["O", 0.0202, 0.0928, 0.9047], ["Ge", 0.1969, 0.4772, 0.6911], ["O", 0.0871, 0.3117, 0.8683], ["O", 0.2767, 0.6481, 0.4378], ["O", 0.1975, 0.1956, 0.4468], ["O", 0.3514, 0.504, 0.6015], ["O", 0.367, 0.9766, 0.9635], ["O", 0.7187, 0.2291, 0.8084], ["Ge", 0.6709, 0.0174, 0.9351], ["O", 0.5173, 0.3675, 0.7633], ["O", 0.9936, 0.7872, 0.6278], ["O", 0.3628, 0.73, 0.5626], ["O", 0.4916, 0.5234, 0.9126], ["Ge", 0.1543, 0.8638, 0.5016], ["O", 0.6294, 0.6399, 0.9823], ["O", 0.079, 0.8461, 0.8755], ["O", 0.1273, 0.1134, 0.9781], ["O", 0.7787, 0.4874, 0.5671], ["Ge", 0.2893, 0.0949, 0.6156], ["O", 0.7777, 0.658, 0.6276], ["O", 0.8844, 0.4135, 0.828], ["O", 0.5425, 0.6324, 0.8373], ["O", 0.6278, 0.1042, 0.979], ["O", 0.7264, 0.6055, 0.888], ["Ge", 0.5137, 0.7014, 0.5436], ["O", 0.0793, 0.2778, 0.7887], ["O", 0.6446, 0.4171, 0.6255], ["Ge", 0.4489, 0.2263, 0.7705], ["Ge", 0.4084, 0.393, 0.9239], ["Ge", 0.6374, 0.5826, 0.4726], ["Ge", 0.6871, 0.5502, 0.6034], ["O", 0.6061, 0.3108, 0.5208], ["Ge", 0.8634, 0.764, 0.6013], ["Ge", 0.0592, 0.0582, 0.554], ["O", 0.3468, 0.4983, 0.7055], ["O", 0.2039, 0.6363, 0.9036], ["Ge", 0.2926, 0.6236, 0.4857], ["O", 0.0596, 0.9065, 0.5404], ["O", 0.8734, 0.1895, 0.7504], ["Ge", 0.659, 0.3632, 0.6734], ["O", 0.5212, 0.1096, 0.745], ["O", 0.1347, 0.6046, 0.5791], ["O", 0.5136, 0.0021, 0.6639], ["O", 0.4525, 0.0787, 0.882], ["O", 0.8544, 0.2717, 0.8961], ["O", 0.4336, 0.1079, 0.5307], ["Ge", 0.3422, 0.1864, 0.8656], ["O", 0.9694, 0.5093, 0.8989], ["O", 0.8778, 0.9567, 0.776], ["Ge", 0.1091, 0.0381, 0.6872], ["O", 0.4522, 0.1897, 0.8201], ["O", 0.5375, 0.864, 0.545], ["O", 0.1142, 0.5879, 0.9811], ["O", 0.1053, 0.8926, 0.4556], ["O", 0.7691, 0.0025, 0.5099], ["O", 0.664, 0.6523, 0.5188], ["O", 0.1135, 0.6131, 0.6852], ["O", 0.2515, 0.7446, 0.634], ["O", 0.6096, 0.4882, 0.6997], ["Mg", 0.6025, 0.1286, 0.8466], ["Ge", 0.1202, 0.183, 0.9301], ["Ge", 0.1569, 0.2527, 0.7458], ["O", 0.4584, 0.2068, 0.4555], ["Ge", 0.7777, 0.0235, 0.5602], ["O", 0.264, 0.1633, 0.9132], ["O", 0.1139, 0.8794, 0.6898], ["O", 0.8025, 0.5276, 0.4837], ["Ge", 0.0603, 0.1855, 0.4719], ["O", 0.7163, 0.1994, 0.4507], ["O", 0.389, 0.9825, 0.5962], ["O", 0.1125, 0.3838, 0.7216]]}, "structure_after_r2scan": {"lattice_angstrom": [[11.115, 0.0, 0.0], [0.0, 11.115, 0.0], [0.0, 0.0, 34.475]], "sites_fractional": [["Ga", 0.9825, 0.9483, 0.4157], ["Ga", 0.2603, 0.2659, 0.4052], ["Ga", 0.9925, 0.4895, 0.3936], ["Ga", 0.2768, 0.7914, 0.4071], ["Ga", 0.4988, 0.9826, 0.4034], ["Ga", 0.7658, 0.2635, 0.4002], ["Ga", 0.4671, 0.4638, 0.3995], ["Ga", 0.7357, 0.7698, 0.4032], ["P", 0.1255, 0.3686, 0.3605], ["As", 0.3772, 0.126, 0.3647], ["P", 0.1219, 0.8746, 0.3663], ["As", 0.3799, 0.6356, 0.3646], ["P", 0.6214, 0.3701, 0.3622], ["As", 0.8824, 0.1141, 0.3656], ["P", 0.6189, 0.8751, 0.3589], ["As", 0.8684, 0.637, 0.3635], ["Ga", 0.0011, 0.2442, 0.3223], ["Ga", 0.2437, 0.003, 0.3244], ["Ga", 0.0072, 0.7518, 0.3228], ["Ga", 0.2487, 0.5058, 0.3239], ["Ga", 0.5024, 0.2454, 0.3218], ["Ga", 0.7473, 0.0043, 0.3227], ["Ga", 0.5038, 0.7451, 0.3206], ["Ga", 0.7429, 0.5025, 0.3231], ["P", 0.125, 0.125, 0.2821], ["As", 0.375, 0.375, 0.2821], ["P", 0.125, 0.625, 0.2821], ["As", 0.375, 0.875, 0.2821], ["P", 0.625, 0.125, 0.2821], ["As", 0.875, 0.375, 0.2821], ["P", 0.625, 0.625, 0.2821], ["As", 0.875, 0.875, 0.2821], ["Ga", 0.0044, 0.0, 0.2418], ["Ga", 0.2456, 0.25, 0.2418], ["Ga", 0.0044, 0.5, 0.2418], ["Ga", 0.2456, 0.75, 0.2418], ["Ga", 0.5044, 0.0, 0.2418], ["Ga", 0.7456, 0.25, 0.2418], ["Ga", 0.5044, 0.5, 0.2418], ["Ga", 0.7456, 0.75, 0.2418], ["P", 0.125, 0.375, 0.2015], ["As", 0.375, 0.125, 0.2015], ["P", 0.125, 0.875, 0.2015], ["As", 0.375, 0.625, 0.2015], ["P", 0.625, 0.375, 0.2015], ["As", 0.875, 0.125, 0.2015], ["P", 0.625, 0.875, 0.2015], ["As", 0.875, 0.625, 0.2015], ["Ga", 0.0044, 0.25, 0.1612], ["Ga", 0.2456, 0.0, 0.1612], ["Ga", 0.0044, 0.75, 0.1612], ["Ga", 0.2456, 0.5, 0.1612], ["Ga", 0.5044, 0.25, 0.1612], ["Ga", 0.7456, 0.0, 0.1612], ["Ga", 0.5044, 0.75, 0.1612], ["Ga", 0.7456, 0.5, 0.1612], ["P", 0.125, 0.125, 0.1209], ["As", 0.375, 0.375, 0.1209], ["P", 0.125, 0.625, 0.1209], ["As", 0.375, 0.875, 0.1209], ["P", 0.625, 0.125, 0.1209], ["As", 0.875, 0.375, 0.1209], ["P", 0.625, 0.625, 0.1209], ["As", 0.875, 0.875, 0.1209], ["Ga", 0.0027, 0.0016, 0.0806], ["Ga", 0.2556, 0.2408, 0.0809], ["Ga", 0.0009, 0.5036, 0.0796], ["Ga", 0.2484, 0.7477, 0.0812], ["Ga", 0.4941, 0.0096, 0.0804], ["Ga", 0.7419, 0.2547, 0.0801], ["Ga", 0.5045, 0.4954, 0.0794], ["Ga", 0.7514, 0.7468, 0.0812], ["P", 0.1329, 0.3715, 0.0441], ["As", 0.3584, 0.1104, 0.0362], ["P", 0.1207, 0.8664, 0.0424], ["As", 0.3726, 0.6238, 0.0375], ["P", 0.6172, 0.3673, 0.0368], ["As", 0.8786, 0.135, 0.0392], ["P", 0.6256, 0.8797, 0.0451], ["As", 0.8765, 0.6309, 0.037], ["Ga", 0.0312, 0.2448, 0.002], ["Ga", 0.197, 0.9617, 0.9882], ["Ga", 0.0433, 0.7251, 0.9966], ["Ga", 0.2361, 0.4964, 0.0004], ["Ga", 0.5025, 0.2205, 0.997], ["Ga", 0.7394, 0.0081, 0.0064], ["Ga", 0.5353, 0.7331, 0.0079], ["Ga", 0.7209, 0.5195, 0.0026], ["Ge", 0.8074, 0.5618, 0.5315], ["Ge", 0.2475, 0.6215, 0.5959], ["O", 0.8806, 0.0791, 0.5686], ["Ge", 0.5638, 0.509, 0.8724], ["O", 0.3129, 0.213, 0.602], ["O", 0.2727, 0.2492, 0.7522], ["O", 0.2106, 0.0582, 0.6626], ["O", 0.1413, 0.6907, 0.5087], ["Ge", 0.9286, 0.4343, 0.4664], ["Ge", 0.5631, 0.2653, 0.4685], ["Ge", 0.7929, 0.0756, 0.7909], ["O", 0.6805, 0.4762, 0.7823], ["O", 0.099, 0.0799, 0.7319], ["O", 0.4689, 0.2697, 0.9479], ["O", 0.5338, 0.8953, 0.9249], ["O", 0.6075, 0.9831, 0.4441], ["O", 0.8703, 0.3833, 0.4194], ["O", 0.4178, 0.6241, 0.4972], ["Ge", 0.7032, 0.3565, 0.8147], ["Ge", 0.101, 0.4751, 0.5409], ["Mg", 0.0989, 0.4859, 0.9315], ["O", 0.5172, 0.214, 0.6731], ["Mg", 0.5472, 0.9298, 0.6101], ["Ge", 0.3827, 0.942, 0.9162], ["O", 0.6562, 0.7394, 0.7787], ["O", 0.3355, 0.4, 0.4211], ["O", 0.9569, 0.4939, 0.52], ["Ge", 0.9109, 0.355, 0.8734], ["O", 0.6902, 0.0355, 0.6997], ["Ge", 0.8156, 0.5666, 0.9199], ["Ge", 0.226, 0.3485, 0.6053], ["Ge", 0.8123, 0.1334, 0.7009], ["O", 0.768, 0.2739, 0.681], ["Ge", 0.0794, 0.7267, 0.6595], ["Ge", 0.3799, 0.9328, 0.5419], ["O", 0.4678, 0.587, 0.755], ["O", 0.1172, 0.8257, 0.9566], ["O", 0.5308, 0.5974, 0.5847], ["Ge", 0.752, 0.8375, 0.8037], ["O", 0.8296, 0.7444, 0.8365], ["O", 0.5976, 0.3664, 0.8526], ["Ge", 0.4496, 0.4552, 0.7281], ["Ge", 0.5349, 0.0674, 0.6935], ["O", 0.8124, 0.9339, 0.8801], ["O", 0.6694, 0.0937, 0.8943], ["Ge", 0.0521, 0.1764, 0.8304], ["Ge", 0.8977, 0.8038, 0.8791], ["O", 0.7409, 0.8703, 0.5924], ["O", 0.1911, 0.1068, 0.8326], ["O", 0.9799, 0.2994, 0.4866], ["O", 0.15, 0.3569, 0.649], ["O", 0.1112, 0.0442, 0.5941], ["O", 0.2171, 0.4724, 0.5064], ["O", 0.8039, 0.4739, 0.9592], ["Ge", 0.7523, 0.0213, 0.4583], ["O", 0.6187, 0.0615, 0.5776], ["O", 0.2923, 0.838, 0.8932], ["O", 0.9332, 0.0722, 0.6735], ["Ge", 0.5849, 0.6021, 0.7888], ["O", 0.1243, 0.3388, 0.5663], ["O", 0.3644, 0.9183, 0.4289], ["O", 0.8748, 0.7126, 0.9209], ["O", 0.925, 0.0759, 0.453], ["O", 0.6727, 0.9781, 0.8147], ["O", 0.8573, 0.6953, 0.5521], ["Mg", 0.3329, 0.0575, 0.4676], ["Ge", 0.8382, 0.0903, 0.8869], ["O", 0.7709, 0.9511, 0.9573], ["Mg", 0.5141, 0.1778, 0.5521], ["O", 0.5655, 0.4319, 0.4504], ["O", 0.2616, 0.4205, 0.9519], ["O", 0.2654, 0.905, 0.5082], ["O", 0.826, 0.8899, 0.4312], ["O", 0.6356, 0.6694, 0.4322], ["Ge", 0.157, 0.7674, 0.9081], ["O", 0.0986, 0.1104, 0.5158], ["O", 0.9022, 0.1074, 0.8333], ["O", 0.0383, 0.3021, 0.9497], ["O", 0.0301, 0.5298, 0.4444], ["O", 0.339, 0.3132, 0.8762], ["O", 0.9811, 0.0705, 0.9085], ["Ge", 0.1603, 0.4508, 0.6901], ["O", 0.0535, 0.2848, 0.8679], ["O", 0.2525, 0.6595, 0.4381], ["O", 0.1792, 0.1651, 0.4442], ["O", 0.3168, 0.4784, 0.6035], ["O", 0.3407, 0.9669, 0.9636], ["O", 0.6868, 0.199, 0.8069], ["Ge", 0.6393, 0.0064, 0.9361], ["O", 0.4889, 0.3313, 0.7576], ["O", 0.957, 0.7614, 0.6286], ["O", 0.3317, 0.7024, 0.5633], ["O", 0.4628, 0.5001, 0.9101], ["Ge", 0.1183, 0.8421, 0.5002], ["O", 0.6249, 0.635, 0.9804], ["O", 0.0505, 0.8299, 0.8753], ["O", 0.1063, 0.1028, 0.9784], ["O", 0.7516, 0.4597, 0.5644], ["Ge", 0.252, 0.0688, 0.6141], ["O", 0.7419, 0.6298, 0.6251], ["O", 0.8526, 0.386, 0.8278], ["O", 0.5185, 0.6049, 0.8349], ["O", 0.6099, 0.0962, 0.9795], ["O", 0.7017, 0.5702, 0.8859], ["Ge", 0.4818, 0.6727, 0.5423], ["O", 0.0401, 0.2542, 0.7877], ["O", 0.6211, 0.3822, 0.6224], ["Ge", 0.4112, 0.1968, 0.768], ["Ge", 0.3808, 0.3696, 0.9227], ["Ge", 0.6298, 0.5667, 0.4688], ["Ge", 0.6568, 0.5177, 0.6007], ["O", 0.5787, 0.2892, 0.5169], ["Ge", 0.8296, 0.7375, 0.6005], ["Ge", 0.0231, 0.0359, 0.553], ["O", 0.3109, 0.4723, 0.7037], ["O", 0.1662, 0.6175, 0.9036], ["Ge", 0.2593, 0.6112, 0.4847], ["O", 0.0183, 0.8863, 0.5371], ["O", 0.8433, 0.1592, 0.75], ["Ge", 0.6232, 0.3289, 0.6704], ["O", 0.4681, 0.0769, 0.7402], ["O", 0.1037, 0.5804, 0.579], ["O", 0.4866, 0.9656, 0.6603], ["O", 0.4196, 0.0533, 0.8799], ["O", 0.8215, 0.2498, 0.8961], ["O", 0.4163, 0.0697, 0.5214], ["Ge", 0.3086, 0.1611, 0.8641], ["O", 0.9425, 0.4883, 0.8977], ["O", 0.8509, 0.9288, 0.7762], ["Ge", 0.0756, 0.0126, 0.6867], ["O", 0.4199, 0.1631, 0.8176], ["O", 0.5069, 0.8353, 0.5476], ["O", 0.1012, 0.5774, 0.9825], ["O", 0.092, 0.8901, 0.4537], ["O", 0.7511, 0.9801, 0.5082], ["O", 0.635, 0.6279, 0.5166], ["O", 0.0784, 0.5872, 0.6843], ["O", 0.2164, 0.7211, 0.6339], ["O", 0.5688, 0.456, 0.6945], ["Mg", 0.5682, 0.0972, 0.8446], ["Ge", 0.0882, 0.1631, 0.9297], ["Ge", 0.1206, 0.2301, 0.7456], ["O", 0.4457, 0.1876, 0.4485], ["Ge", 0.7489, 0.9982, 0.5584], ["O", 0.2266, 0.1323, 0.9097], ["O", 0.08, 0.8543, 0.6896], ["O", 0.7855, 0.5143, 0.4812], ["Ge", 0.0453, 0.1664, 0.4715], ["O", 0.7077, 0.2006, 0.4495], ["O", 0.3574, 0.9668, 0.5928], ["O", 0.0744, 0.359, 0.7204]]}, "definitions": "The barrier for holes is the channel's valence edge less the insulator's, and that for electrons is the insulator's conduction edge less the channel's. By our own rule, the glass's valence edge passes over one filled level for every 20 anions, which in oxides usually puts it 0.2 to 0.7 eV under the highest, and with nitrogen can put it further. Its conduction edge passes over up to as many empty levels that are spread over fewer than ten atoms.", "run_times": ["r²SCAN and HSE06 on the channel's crystal in our DFT code (8 atoms): 49 s on 16 vCPUs (AMD EPYC).", "melt, quench and vibrations of the glass with PET-MAD, 6 runs (116 atoms): 2,576 to 3,053 s each on 4 vCPUs (AMD EPYC).", "r²SCAN relaxation of the glass in our DFT code, 6 runs (116 atoms): 198 to 528 s each on 16 vCPUs (AMD EPYC, Intel Xeon).", "levels of the glass in our DFT code, once with HSE06 and twice with dielectric-dependent PBE0, 6 runs (116 atoms): 455 to 645 s each on 16 vCPUs (AMD EPYC).", "melt and quench of the insulator on the channel with PET-MAD, 10 runs (239 atoms): 1,155 to 1,737 s each on 16 vCPUs (AMD EPYC).", "r²SCAN relaxation of the stack in our DFT code, 10 runs (239 atoms): 249 to 513 s each on 16 vCPUs (AMD EPYC, Intel Xeon)."]}